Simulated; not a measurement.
{"formula": "Ba2CdB6O12", "space_group": "R-3", "property": "electronic permittivity and Born charges", "method": {"name": "HSE06 perturbation theory, with the ions held, on the structure from r²SCAN", "program": "dft", "known_error": "In our tests of HSE06 on 19 crystals without moments, the electronic permittivity was typically 2% from the measured one, and at worst 35% too low."}, "notes": ["The indices and the reflectance, at normal incidence, hold well below the gap and above the vibrations, and the polarisability is by Clausius and Mossotti's relation. A single permittivity is a mean over directions, and the single index and the reflectance follow from the mean electronic permittivity. The principal indices are listed lowest first, and the birefringence is their spread.", "Tensors have x along a and y in the plane of a and b, and a Born tensor is that of the atom at its site's listed position, with a row for each direction of the field. An element's sites are numbered in the structure's order.", "The structure's stability wasn't tested in HSE06.", "The remaining notes are on the crystal's structure and ground state.", "The gap in r²SCAN is typically 20 to 30% too narrow, by our tests."], "structure": {"cell": {"a": 7.161, "c": 17.268}, "sites": [["Ba", "6c", 0, 0, 0.2092], ["Cd", "3a", 0, 0, 0], ["B", "18f", 0.0478, 0.2187, 0.5861], ["O", "18f", 0.0008, 0.2488, 0.9141], ["O", "18f", 0.0455, 0.211, 0.4119]], "relaxed_in": "r²SCAN", "starting_structure": "a calculated one from the Materials Project"}, "values": {"electronic_permittivity": 2.8, "refractive_index": 1.67, "principal_refractive_indices": [1.593, 1.712, 1.712], "birefringence": 0.119, "reflectance_below_the_gap": 0.063, "electronic_polarisability_Å3_per_formula_unit": 22.9, "electronic_permittivity_tensor": [[2.93, 0, 0], [0, 2.93, 0], [0, 0, 2.54]], "born_charges_e": [{"site": "Ba", "mean": 2.7, "tensor": [[2.8, -0.03, 0], [0.03, 2.8, 0], [0, 0, 2.5]]}, {"site": "Cd", "mean": 2.51, "tensor": [[2.45, -0.17, 0], [0.17, 2.45, 0], [0, 0, 2.62]]}, {"site": "B", "mean": 2.12, "tensor": [[2.44, -0.21, 0.03], [-0.4, 3.08, -0.11], [-0.01, 0.01, 0.83]]}, {"site": "O1", "mean": -1.81, "tensor": [[-2.42, 0.31, 0.07], [0.34, -1.68, 0.09], [-0.01, 0.11, -1.35]]}, {"site": "O2", "mean": -1.62, "tensor": [[-2.53, -0.48, -0.02], [-0.39, -1.58, -0.04], [-0.01, -0.02, -0.75]]}]}, "ground_state": {"method": "r²SCAN", "program": "dft", "energy_above_hull_meV_per_atom": 0, "magnetic_order": "none"}, "run_times": {"this_property": ["HSE06 single point (21 atoms, 2×2×2 k-mesh): 9 s on 16 vCPUs (Intel Xeon).", "HSE06 DFPT permittivity and Born charges with their ground state (21 atoms, 2×2×2 k-mesh, further k-points of its own for the field's response): 44 s on 16 vCPUs (Intel Xeon).", "Together these used 14 vCPU-minutes."]}}